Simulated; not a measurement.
{"formula": "LiBr", "space_group": "Fm-3m", "property": "the optical frequencies, with the atoms that move in each", "method": {"name": "lattice dynamics at Γ, starting from the crystal as relaxed in optB88-vdW", "program": "VASP 6.6.1", "run_in": "optB88-vdW", "as_run": ["VASP calculated the vibrations at Γ from displacements in optB88-vdW, for the relaxed crystal."], "in_general": "The harmonic frequencies at the zone centre of the primitive cell are calculated in the ground state's own method and magnetic order, for a metal or an insulator. They leave out the longitudinal shift, anharmonicity and the rest of the zone, so they can't show that a crystal is stable. Against 15 or more crystals' measurements, r²SCAN's and HSE06's highest frequency was typically 2 or 3% off, more if soft. Our DFT code gives the force constants, or VASP the forces on displaced atoms, from which our own scripts take them. The scripts impose the crystal's symmetry and the acoustic sum rule, and find the modes."}, "notes": ["VASP calculated the vibrations at Γ from displacements in optB88-vdW, for the relaxed crystal."], "values": {"lowest_optical_vibration_at_Γ_in_cm⁻¹": 163, "highest_vibration_at_Γ_without_the_longitudinal_shift_in_cm⁻¹": 163}, "structure": {"cell": {"a": 5.471}, "sites": [["Li", "4a", 0, 0, 0], ["Br", "4b", 0.5, 0.5, 0.5]], "relaxed_in": "optB88-vdW", "starting_structure": "a measured one from the Crystallography Open Database"}, "notes_on_the_results": {"notes": ["Optical vibrations at Γ in cm⁻¹: 163 (×3). Its kinetic energy is 92% Li. In a polar crystal these are the transverse frequencies.", "Each element's frequency in cm⁻¹, if one of its atoms moved in every primitive cell, all in step, with the other atoms held, as a root mean square over sites and directions: Li 157 and Br 46. That leaves out the forces between an atom and its own copies, the nearest 3.9 Å away, so an atom that moved alone could be far faster. The root mean square of all the frequencies at Γ, with the three acoustic ones as zero, is 115 cm⁻¹."]}, "run_times": {"this_calculation": ["VASP, optB88-vdW forces in one displaced cell for Γ phonons, 2 runs (2 atoms, 6×6×6 k-mesh): 10 to 14 s each on 16 vCPUs (AMD EPYC)."]}}